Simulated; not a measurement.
{"formula": "RbV2O4(IO3)3", "space_group": "Ima2", "property": "spin–orbit splittings at the band edges", "method": {"name": "r²SCAN with spin–orbit coupling", "program": "dft", "known_error": "In our tests on 11 semiconductors with no atom heavier than tellurium, r²SCAN's split-off energies were typically 5% under the measured ones (in Carrier and Wei, arXiv:cond-mat/0403409), while its gaps are usually too narrow, and its spin splittings have had only one test against measurement (Sakano et al., arXiv:1205.3005)."}, "notes": ["The bands, and so the gap, were made self-consistent with spin–orbit coupling, with no atom moved.", "Coordinates of k are in the reciprocal axes of the conventional cell.", "The remaining notes are on the crystal's structure and ground state.", "The gap in r²SCAN is typically 20 to 30% too narrow, by our tests."], "values": {"r²SCAN_gap_without_the_coupling_eV": 1.79, "r²SCAN_gap_with_the_coupling_eV": 1.78, "valence_top_at": "near k = (0.83, 0, 0)", "conduction_bottom_at": "zone-boundary point k = (1, 0, 0)", "valence_spin_splitting_meV": 4, "conduction_spin_splitting_meV": 0, "conduction_spin_splitting_coefficient_α_eV_Å": "under 0.05"}, "structure": {"cell": {"a": 13.841, "b": 10.376, "c": 8.094}, "sites": [["Rb", "4b", 0.25, 0.1095, 0.0011], ["V", "8c", 0.129, 0.0168, 0.4815], ["I", "4b", 0.25, 0.726, 0.2239], ["I", "8c", 0.0099, 0.2453, 0.2513], ["O", "4a", 0, 0, 0.5231], ["O", "4b", 0.25, 0.5168, 0.9013], ["O", "4b", 0.25, 0.6618, 0.4291], ["O", "8c", 0.0316, 0.1618, 0.9339], ["O", "8c", 0.0975, 0.6525, 0.8088], ["O", "8c", 0.1028, 0.1165, 0.2825], ["O", "8c", 0.1494, 0.6234, 0.1452], ["O", "8c", 0.1527, 0.134, 0.6054]], "relaxed_in": "r²SCAN", "starting_structure": "a measured one from the Crystallography Open Database"}, "ground_state": {"method": "r²SCAN", "program": "dft", "energy_above_hull_meV_per_atom": 1, "magnetic_order": "none"}, "notes_on_the_results": {"notes": ["Without the coupling, neither edge is a threefold level that lies clear of the other bands, so no split-off energy is given.", "Spins at the valence edge: the band's two branches lie 3.8 meV apart. The edge lies 0.076 Å⁻¹ from the zone-boundary point k = (1, 0, 0), where time reversal makes them meet, and 6.4 meV higher than the band there. That is more than the splitting, so the edge has been moved by something else, and no linear coefficient describes it. Close to that point the band's branches part by 2αk, with α of 0.06 eV Å along [1 0 0] and next to nothing across it, which doesn't count as the edge's.", "Spins at the conduction edge: the band's two branches lie within 1 meV of each other. Near the zone-boundary point k = (1, 0, 0) they have no splitting that is linear in k, or one with a coefficient under 0.05 eV Å. The fit gives about 0.041, which is too small to be resolved here."]}, "run_times": {"this_property": ["r²SCAN+SOC single point with band energies (38 atoms, 3×3×3 k-mesh, with a search for the band edges over many further k-points): 3.6 min on 16 vCPUs (AMD EPYC)."]}}